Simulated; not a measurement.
{"formula": "KHgCo2Cl8", "space_group": "P-1", "property": "relaxed structure and formation energy", "method": {"name": "r²SCAN+U+rVV10 (U = 2.3 eV on Co)", "program": "dft", "known_error": "On oxides and halides with a U in our tests, it missed measured formation enthalpies by 0.03 eV per atom and volumes by 2% on average. Its competing phases and elements may have used any of our builds. Put on one zero, their energies agreed within 0.13 meV per atom in nine of ten, but about one magnetic run in fifty ended in another state."}, "notes": ["A learned potential took the relaxation's first steps, and DFT finished it. No distortion of lower symmetry was looked for, except any that an order of spins or orbitals brings, so the crystal may be unstable against one.", "The values with spin–orbit coupling rest on a further run, with no atom moved and the spins started along c. All the others leave it out.", "The hull is built from a list of measured and predicted phases of these elements, in the same method. Most of those were relaxed by a learned potential and then loosely by DFT, which in a few left the potential's cell as it was.", "The energies of the metals with a U, and of O₂, F₂ and Cl₂, each have a shift that is fitted to measured formation enthalpies.", "A label such as Cl1 counts that element's sites, in the structure's order.", "The formation energy is relative to bcc K, solid Hg, Co's fitted energy and Cl₂'s fitted energy.", "Our list of phases has no other structure of this formula, so none was compared.", "Its gap is called direct or indirect in the zone of the magnetic cell, which is twice as large as the crystal's primitive cell and folds its bands.", "In our tests on five chlorides and bromides, the gap in r²SCAN with a U was up to 1.5 eV too narrow.", "r²SCAN+U+rVV10 can choose the wrong magnetic order, or give one to a crystal that really has none."], "caution": "Some of these results are doubtful; see the notes after them.", "structure": {"cell": {"a": 6.222, "b": 6.32, "c": 9.405, "alpha": 71.59, "beta": 73.33, "gamma": 60.81}, "sites": [["K", "1a", 0, 0, 0], ["Hg", "1h", 0.5, 0.5, 0.5], ["Co", "2i", 0.2492, 0.2398, 0.2503], ["Cl", "2i", 0.1085, 0.7941, 0.6797], ["Cl", "2i", 0.2015, 0.5729, 0.3181], ["Cl", "2i", 0.3482, 0.2999, 0.0013], ["Cl", "2i", 0.4302, 0.1139, 0.665]], "relaxed_in": "r²SCAN+U+rVV10 (U = 2.3 eV on Co)", "before_relaxation": {"source": "a calculated one from the Alexandria database", "space_group": "R-3", "cell": {"a": 6.428, "c": 28.139}, "sites": [["K", "3a", 0, 0, 0], ["Hg", "3b", 0, 0, 0.5], ["Co", "6c", 0, 0, 0.2483], ["Cl", "6c", 0, 0, 0.3257], ["Cl", "18f", 0.0001, 0.3436, 0.5574]]}}, "values": {"formation_energy_eV_per_atom": -1.012, "energy_above_hull_meV_per_atom": 104, "band_gap_eV": 0.08, "gap_is_direct": false, "least_direct_gap_eV": 0.14, "density_g_per_cm3": 3.52, "volume_Å3_per_atom": 25.2, "magnetic_order": "antiferromagnetic", "kind_of_order_is_decided_in_this_method": false, "net_moment_μB_per_formula_unit": 0.0, "formation_energy_with_spin_orbit_eV_per_atom": -1.009, "band_gap_with_spin_orbit_eV": 0.07, "dimensions_of_bonding": 3, "is_polar": false, "nearest_neighbours_Å": {"Co–Cl": 2.2, "Hg–Cl": 2.61, "K–Cl": 3.4}, "neighbours": {"K": "12 Cl at 3.40 to 3.86 Å [KCl₁₂ cuboctahedron]", "Hg": "6 Cl (2 at 2.61, 2 at 2.66 and 2 at 2.73 Å) [HgCl₆ octahedron]", "Co": "4 Cl (1 at 2.20, 1 at 2.23 and 2 at 2.25 Å) [CoCl₄ tetrahedron, angles 105 to 114°]", "Cl1, Cl2 and Cl4": "1 Co at 2.23 to 2.25 Å, 1 Hg at 2.61 to 2.73 Å (Co–Cl–Hg 118 to 121°) and 1 K at 3.40 to 3.64 Å", "Cl3": "1 Co at 2.20 Å and 3 K (1 at 3.51, 1 at 3.54 and 1 at 3.86 Å)"}, "lowest_mixture_of_other_formulas": [{"formula": "CoCl2", "space_group": "R-3m", "share_of_atoms": 0.5, "formation_energy_eV_per_atom": -1.06, "structure_is_from": "the Materials Project"}, {"formula": "KHg5Cl11", "space_group": "C2/m", "share_of_atoms": 0.177, "formation_energy_eV_per_atom": -0.954, "structure_is_from": "the Materials Project"}, {"formula": "KCl3", "space_group": "Pnma", "share_of_atoms": 0.167, "formation_energy_eV_per_atom": -1.197, "structure_is_from": "our own calculations"}, {"formula": "KHgCl3", "space_group": "Pnma", "share_of_atoms": 0.156, "formation_energy_eV_per_atom": -1.391, "structure_is_by_analogy": true}], "energy_above_that_mixture_meV_per_atom": 104}, "notes_on_the_results": {"notes": ["The crystal's relaxation began in space group R-3 with 12 atoms in the primitive cell, and didn't keep that symmetry.", "Through its 6 Cl, Hg shares corners with 6 Co. Through its 4 Cl, Co shares corners with 3 Hg. That count leaves out K.", "The magnetic order is undecided, since the lowest states are too close to rank with confidence.", "Occupations of the d shells' natural orbitals, out of 1 for each spin, with U = 2.3 eV on Co: Co, majority 1.00 × 2, 0.99 × 3 and minority 0.99, 0.80, 0.17, 0.15, 0.14.", "The electrons with a U may settle in several states, and this is the lowest that a search found in this cell.", "Spin–orbit coupling changes the gap by at most a third, and on average narrows the direct gaps by under a third of the least one, so the bands are taken not to be inverted by it."]}, "run_times": {"relaxation_and_ground_state": ["The learned potential PET-OMat, first guess at the structure, which DFT may not use (12 atoms): 13 s on 4 vCPUs (AMD EPYC).", "r²SCAN+U+rVV10 single point, 2 runs (12 atoms, 32 k-points, spin-polarised): 2.6 to 25 min each on 4 vCPUs (Intel Xeon).", "r²SCAN+U+rVV10 search for the lowest filling of the orbitals, 3 runs (spin-polarised, light settings): from 2.5 min (24 atoms, 6 k-points) to 8.6 min (12 atoms, 16 k-points) on 4 vCPUs (Intel Xeon), summing to 18 min.", "r²SCAN+U+rVV10 single point, 2 runs (12 atoms, 32 k-points, spin-polarised): 43 s to 3.6 min each on 4 vCPUs (Intel Xeon).", "r²SCAN+U+rVV10 single point, 38 runs: from 4 s (12 atoms, 75 k-points, light settings) to 3.6 min (24 atoms, 192 k-points, spin-polarised) on 16 vCPUs, summing to 19 min.", "r²SCAN+U+rVV10 relaxation, 3 runs (12 atoms, spin-polarised): from 45 s (140 k-points, 2 steps) to 3.1 min (196 k-points, 10 steps) on 16 vCPUs (Intel Xeon), summing to 4.9 min.", "r²SCAN+U+rVV10 single point with band energies, 4 runs (24 atoms, spin-polarised): from 17 s (60 k-points, bands at 15 k-points) to 4.2 min (192 k-points, bands at 239 k-points) on 16 vCPUs, summing to 7.7 min.", "r²SCAN+U+rVV10+SOC single point with band energies, 2 runs (24 atoms, 60 k-points): 67 s (bands at 15 k-points) and 4.8 min (with a search for the band edges over many further k-points) on 16 vCPUs.", "Together these used 13 vCPU-hours."]}}